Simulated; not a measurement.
{"formula": "HfRuSi", "space_group": "P-62m", "property": "Mössbauer parameters", "of": {"nucleus": "99Ru"}, "method": {"name": "r²SCAN", "program": "dft", "known_error": "In our tests its isomer shifts missed 11 measured ones by 0.06 mm/s on average, of a range of 1.9."}, "notes": ["The parameters are for atoms at rest. Velocities are for the γ ray of 89.4 keV. The coupling is eQVzz, for the excited level's tabulated quadrupole moment Q of +231 mb (Stone, IAEA, INDC(NDS)-0833, 2021).", "The isomer shift is against Ru metal, from the density at the nucleus by a straight line that is fitted to the measured shifts of 11 sites. Four of those are complex ions, which we calculated in salts of our own choice. We haven't compared this nucleus's calculated couplings with measured ones.", "Spin–orbit coupling is left out, which can move the gradients at and beside Hf. In our tests it moved some heavy elements' by next to nothing, and Bi's in Bi₂Se₃ by over half.", "The remaining notes are on the crystal's structure and ground state.", "A real form can lie above another if it is made at high pressure or temperature. DFT can also misrank two forms, as r²SCAN puts rutile above anatase, and hcp Co above bcc."], "caution": "The crystal's structure or ground state is in some doubt; see the notes after the results.", "values": {"sites": {"Ru": {"isomer_shift_mm_per_s": -0.23, "quadrupole_coupling_mm_per_s": 0.27, "Vzz_1e21_V_per_m2": 3.47, "asymmetry": 0.19, "Vzz_axis": "along c"}}}, "structure": {"cell": {"a": 6.626, "c": 3.671}, "sites": [["Hf", "3f", 0.415, 0, 0], ["Ru", "3g", 0.7545, 0, 0.5], ["Si", "1a", 0, 0, 0], ["Si", "2d", "1/3", "2/3", 0.5]], "relaxed_in": "r²SCAN", "starting_structure": "a calculated one from the Materials Project"}, "ground_state": {"method": "r²SCAN", "program": "dft", "energy_above_hull_meV_per_atom": 12, "magnetic_order": "none"}, "notes_on_the_results": {"notes": ["By Löwdin's projections, Ru's d orbitals hold 7.42 electrons, and dxy + dx²−y² − (dxz + dyz)/2 − dz² is −0.19, with z along the axis of Vzz. These counts move charge from anions to cations, so they compare only between sites with like neighbours, and to about 0.03 electron. A positive imbalance makes Vzz more positive, but uneven p orbitals, which aren't counted, often outweigh it.", "The remaining notes are on the crystal's structure and ground state.", "The crystal lies 12 meV per atom above another structure of this formula, one from the Materials Project in space group Ima2."]}, "run_times": {"this_property": ["r²SCAN single point with electric field gradients (9 atoms, 3,234 k-points): 22 s on 16 vCPUs (AMD EPYC).", "r²SCAN single point with electric field gradients (9 atoms, 1,700 k-points): 23 s on 4 vCPUs (AMD EPYC).", "r²SCAN single point (9 atoms, 896 k-points): 21 s on 4 vCPUs (AMD EPYC).", "Together these used 8.8 vCPU-minutes."]}}